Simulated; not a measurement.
{"formula": "La3MgAlS7", "space_group": "P6_3", "property": "self-trapping of a carrier as a small polaron", "of": {"carrier": "hole"}, "method": {"name": "r²SCAN supercell at one k-point, searched from several distortions in PBEsol, with the carrier's self-interaction avoided by taking its energy from an orbital of the distorted, neutral cell and its forces from a run with a twentieth of it, and corrected for the cell's size", "program": "VASP 6.6.1, with our DFT code for the permittivities, and pydefect 0.10.1 for the correction", "known_error": "In 34 cases in oxides and halides, of which only three were free holes, it agreed with measurement on whether a carrier traps itself."}, "notes": ["A starting distortion around a single atom was calculated for S, and for no other element.", "Only a few of the crystal's bonds and sites were distorted, so a trap elsewhere isn't ruled out.", "The remaining notes are on the crystal's structure and ground state.", "The gap in r²SCAN is typically 20 to 30% too narrow, by our tests."], "caution": "Some of these results are doubtful; see the notes after them.", "structure": {"cell": {"a": 10.251, "c": 6.116}, "sites": [["La", "6c", 0.1396, 0.376, 0], ["Mg", "2a", 0, 0, 0.2909], ["Al", "2b", "1/3", "2/3", 0.4201], ["S", "2b", "1/3", "2/3", 0.7834], ["S", "6c", 0.0886, 0.234, 0.5473], ["S", "6c", 0.1031, 0.5833, 0.2743]], "relaxed_in": "r²SCAN", "starting_structure": "a calculated one from the Materials Project"}, "values": {"trapping_energy_eV": 0.0}, "ground_state": {"method": "r²SCAN", "program": "our DFT code", "energy_above_hull_meV_per_atom": 0, "magnetic_order": "none"}, "notes_on_the_results": {"notes": ["The supercell has 48 atoms, and its images lie 10.3 Å apart. In that cell, at one mean-value k-point, away from Γ, VASP relaxed five starting distortions with PBEsol, and then with r²SCAN the three lowest that stayed localised and the likeliest that didn't. In r²SCAN, at that k-point, the undistorted cell's highest filled orbital is 91% on S and 8% on La, counting only what lies within spheres about the atoms.", "No self-trapped hole was found. Held on a pair of S that were 3.60 Å apart, it costs 0.04 eV more than a free hole at the valence-band top, and is on the verge of spreading out. So the trapping energy is given as 0, though that cost is within this method's error. A large polaron, wider than the cell, isn't ruled out."]}, "run_times": {"this_property": ["Our DFT code, r²SCAN single point (24 atoms, 36 k-points): 25 s on 4 vCPUs (Intel Xeon).", "Our DFT code, r²SCAN DFPT Γ-point phonons, permittivity and Born charges with their ground state (24 atoms, 36 k-points, further k-points of its own for the field's response): 2.2 min on 16 vCPUs (AMD EPYC).", "pydefect, finite-size charge corrections, 9 runs: 2 to 4 s each on 4 vCPUs (AMD EPYC), summing to 23 s."]}}